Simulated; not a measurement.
{"formula": "Na3MnSiO4(BO3)", "space_group": "P2_1/m", "property": "altermagnetism and spin splitting", "method": {"name": "r²SCAN+U (U = 1.7 eV on Mn)", "program": "dft", "known_error": "Its classing of a given order agreed with a second analysis for all 137 antiferromagnets in our tests, so it is as sure as the calculated order and structure."}, "notes": ["In the calculated order, spins are opposed in half of the Mn–Mn pairs at 4.94 Å and in 1/4 at 5.18 Å. The real crystal's pattern can be another.", "The remaining notes are on the crystal's structure and ground state.", "In our tests on oxides, the gap in r²SCAN with a U missed measured ones by 0.5 eV on average, and was about as often too wide as too narrow.", "r²SCAN+U can choose the wrong magnetic order, or give one to a crystal that really has none."], "values": {"is_altermagnet": false, "largest_spin_moment_within_a_sphere_μB": 2.67}, "structure": {"cell": {"a": 5.191, "b": 6.37, "c": 8.824, "beta": 92.36}, "sites": [["Na", "2e", 0.2289, 0.25, 0.0817], ["Na", "4f", 0.2542, 0.5112, 0.7358], ["Mn", "2e", 0.7838, 0.25, 0.6671], ["Si", "2e", 0.2789, 0.25, 0.4289], ["B", "2e", 0.7221, 0.25, 0.9318], ["O", "2e", 0.108, 0.25, 0.5768], ["O", "2e", 0.5284, 0.25, 0.8169], ["O", "2e", 0.5864, 0.25, 0.4801], ["O", "2e", 0.6856, 0.25, 0.0796], ["O", "2e", 0.9609, 0.25, 0.8646], ["O", "4f", 0.2145, 0.0506, 0.3171]], "relaxed_in": "r²SCAN+U (U = 1.7 eV on Mn)", "starting_structure": "a calculated one from the Materials Project"}, "ground_state": {"method": "r²SCAN+U", "program": "dft", "energy_above_hull_meV_per_atom": 16, "magnetic_order": "antiferromagnetic"}, "notes_on_the_results": {"notes": ["It isn't an altermagnet, since a translation takes one spin's atoms to the other's, which makes the two spins' bands the same at every k-point. None of the orders that were searched is one."]}}